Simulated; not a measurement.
{"formula": "Sm2Ti2O5S2", "space_group": "I4/mmm", "property": "point defect", "of": {"defect": "Al on Ti's site"}, "method": {"name": "HSE06 supercell at one k-point, with the atoms held where r²SCAN left them after a search in PBEsol, and corrected for its size", "program": "VASP 6.6.1, with our DFT code for the band gap and the permittivities, and pydefect 0.10.1 for the correction"}, "notes": ["Charges from +1 to −1 were calculated, in a supercell of 99 atoms whose images lie 11.4 Å apart. There, at one mean-value k-point, away from Γ, VASP relaxed ten defect structures with PBEsol, and then, with r²SCAN, the best at each charge that the defect held. A relaxation stops, often at its first step in the second functional, once it is predicted to gain under 4 meV more in the first or 8 meV in the second, and that gain is counted. One that runs out of steps may have up to 50 meV left. The size correction (after Kumagai and Oba) uses a static permittivity of 24 to 59 by axis.", "Only the nearest neighbours are listed, so longer bonds may be left out.", "A shallow level's depth isn't the hybrid's own, since the model takes its mass and permittivity from the study in r²SCAN.", "The remaining notes are on the crystal's structure and ground state.", "Sm is calculated as trivalent, with its 4f electrons held in the core, so their moment and levels are left out. Its PAW file is pslibrary's, regenerated with an added f projector that was set by agreement with VASP.", "Sm's empty 4f level may really lie below the conduction band, and narrow the gap.", "The gap in r²SCAN is typically 20 to 30% too narrow, by our tests."], "caution": "Some of these results are doubtful; see the notes after them.", "values": {"host_band_gap_eV": 1.98, "stable_charges": [0, -1], "transition_levels": [{"charges": "0/-1", "above_valence_band_eV": 0.0, "below_conduction_band_eV": 1.98, "kind": "shallow acceptor"}]}, "structure": {"cell": {"a": 3.816, "c": 23.136}, "sites": [["Sm", "4e", 0, 0, 0.3344], ["Ti", "4e", 0, 0, 0.0776], ["O", "2a", 0, 0, 0], ["O", "8g", 0, 0.5, 0.0972], ["S", "4e", 0, 0, 0.2038]], "relaxed_in": "r²SCAN", "starting_structure": "a measured one from the Crystallography Open Database"}, "ground_state": {"method": "r²SCAN", "program": "our DFT code", "energy_above_hull_meV_per_atom": 0, "magnetic_order_without_4f_moments": "none"}, "notes_on_the_results": {"notes": ["VASP then ran HSE06 on two of the defect's structures and on the perfect cell, with the atoms held. Those are the states that were stable in r²SCAN or might become so, and the hybrid hasn't tested any other charge. The valence-band top is the perfect cell's highest level, moved by r²SCAN's step from its k-point to the true top, and the gap of 2.0 eV is HSE06's by our DFT code. The 4f electrons of Sm are held in the core, so any band edge, level or trapping that they would bring is left out.", "As the Fermi level rises through the gap, the defect's charge goes from 0 to −1. (0/−1) is shallow: no deeper state of its hole was found, and a hydrogen-like model with a calculated band mass of 0.77 free-electron masses binds it by under 0.01 eV. No positive state was found to be stable in the gap.", "Counting from the valence-band top, the study from r²SCAN's energies, in the same gap, has (0/−1) shallow, under 0.01 eV from the valence-band top by a hydrogen-like model.", "At a charge of −1, it has 5 O at 1.78 to 1.93 Å, where Ti had 5 O at 1.80 to 1.96 Å.", "In HSE06 some of the charge is in a band at a charge of 0, so that state is left out.", "These further numbers aren't settled. A state at a charge of 0 isn't counted, since some of the charge is in a band. If it is counted, then by HSE06's own states, at 0 and −1, (0/−1) lies 0.07 eV above the valence-band top. The energy of so spread a hole depends on the cell. At its one k-point, the perfect crystal's highest filled level lies 0.13 eV below the valence-band top, and the hole gains up to 0.09 eV by exchange with itself."], "on_the_method": {"known_error": "Only two deep acceptors' levels were checked, which were 0.06 and 0.13 eV deeper than measured."}}, "run_times": {"this_property": ["Our DFT code, r²SCAN single point (11 atoms, 49 k-points): 6 s on 4 vCPUs (AMD EPYC).", "Our DFT code, HSE06 single point with band energies (11 atoms, 147 k-points, bands at 1 k-point): 1.9 min on 16 vCPUs (AMD EPYC).", "Our DFT code, r²SCAN single point with band energies (11 atoms, 144 k-points, bands at 4 k-points): 11 s on 4 vCPUs (AMD EPYC).", "Our DFT code, r²SCAN DFPT Γ-point phonons, permittivity and Born charges with their ground state (11 atoms, 128 k-points, 512-point k-mesh for the field's response in a reduced basis, 1,536-point k-mesh for the sum of the electric susceptibility): 7.8 min on 16 vCPUs (AMD EPYC).", "pydefect, finite-size charge corrections, 11 runs: 2 s each on 4 vCPUs (Intel Xeon), summing to 22 s.", "Its runs, timed or not, include those on the perfect crystal, and the semilocal search for the defect's structures."]}}